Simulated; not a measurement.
{"formula": "FeP4O11", "space_group": "P-1", "property": "dielectric response", "method": {"name": "r²SCAN+U (U = 2.5 eV on Fe) finite displacements for the vibrations and the Born charges, by forces and Berry phases, and HSE06 perturbation theory for the electronic permittivity, at 0 K, in its magnetic order", "program": "dft", "known_error": "In our tests of this method on magnetic insulators in which HSE06 gave a value, most of them with a U, the electronic permittivity was typically 5% from the measured one (12 crystals, whose mean errors reached 10%), and the static one typically 7% (15, many measured at room temperature, whose mean errors reached 21%)."}, "notes": ["Perturbation theory here doesn't take r²SCAN with spin, so the electronic permittivity is HSE06's, on the same structure.", "The indices and the reflectance, at normal incidence, hold well below the gap and above the vibrations, and the polarisability is by Clausius and Mossotti's relation. A single permittivity is a mean over directions, and the single index and the reflectance follow from the mean electronic permittivity. The principal indices are listed lowest first, and the birefringence is their spread.", "Tensors have x along a and y in the plane of a and b, and a Born tensor is that of the atom at its site's listed position, with a row for each direction of the field. An element's sites are numbered in the structure's order.", "The listed frequencies are harmonic, at Γ and transverse, with each degenerate set given once. Stability away from Γ wasn't calculated.", "The remaining notes are on the crystal's structure and ground state.", "In our tests on oxides, the gap in r²SCAN with a U missed measured ones by 0.5 eV on average, and was about as often too wide as too narrow.", "r²SCAN+U can choose the wrong magnetic order, or give one to a crystal that really has none."], "caution": "The crystal's structure or ground state is in some doubt; see the notes after the results.", "structure": {"cell": {"a": 9.208, "b": 9.269, "c": 10.697, "alpha": 108.88, "beta": 107.73, "gamma": 91.01}, "sites": [["Fe", "2i", 0.2272, 0.2689, 0.0017], ["Fe", "2i", 0.2561, 0.7814, 0.5197], ["P", "2i", 0.09, 0.4466, 0.2527], ["P", "2i", 0.098, 0.2272, 0.4099], ["P", "2i", 0.0976, 0.904, 0.2595], ["P", "2i", 0.2369, 0.5759, 0.8855], ["P", "2i", 0.2641, 0.9126, 0.0569], ["P", "2i", 0.4148, 0.1122, 0.7866], ["P", "2i", 0.4313, 0.25, 0.5727], ["P", "2i", 0.4404, 0.5874, 0.7238], ["O", "2i", 0.0304, 0.7621, 0.5367], ["O", "2i", 0.0543, 0.1888, 0.8026], ["O", "2i", 0.0807, 0.3336, 0.1146], ["O", "2i", 0.0853, 0.0851, 0.2765], ["O", "2i", 0.0873, 0.5315, 0.7535], ["O", "2i", 0.1396, 0.3661, 0.3707], ["O", "2i", 0.1818, 0.8566, 0.1426], ["O", "2i", 0.1864, 0.5963, 0.3162], ["O", "2i", 0.1985, 0.0301, 0.0016], ["O", "2i", 0.2078, 0.9095, 0.3948], ["O", "2i", 0.2376, 0.512, 0.9936], ["O", "2i", 0.2497, 0.2282, 0.5309], ["O", "2i", 0.2642, 0.7587, 0.9358], ["O", "2i", 0.2933, 0.9855, 0.6917], ["O", "2i", 0.3149, 0.64, 0.6314], ["O", "2i", 0.3669, 0.5258, 0.8207], ["O", "2i", 0.3907, 0.2357, 0.9045], ["O", "2i", 0.412, 0.3155, 0.1913], ["O", "2i", 0.4358, 0.9638, 0.1511], ["O", "2i", 0.4789, 0.4272, 0.6311], ["O", "2i", 0.4846, 0.1964, 0.7014], ["O", "2i", 0.4941, 0.1761, 0.461]], "relaxed_in": "r²SCAN+U (U = 2.5 eV on Fe)", "starting_structure": "a measured one from the Crystallography Open Database"}, "values": {"static_permittivity": 5.28, "electronic_permittivity": 2.51, "ionic_permittivity": 2.78, "refractive_index": 1.58, "principal_refractive_indices": [1.576, 1.583, 1.589], "birefringence": 0.013, "reflectance_below_the_gap": 0.051, "electronic_polarisability_Å3_per_formula_unit": 16.3, "static_permittivity_tensor": [[5.3, -0.23, 0.07], [-0.23, 5.46, 0.01], [0.07, 0.01, 5.08]], "electronic_permittivity_tensor": [[2.51, 0, 0.02], [0, 2.5, 0.01], [0.02, 0.01, 2.51]], "born_charges_e": [{"site": "Fe1", "mean": 2.54, "tensor": [[2.71, -0.06, 0.06], [-0.03, 2.33, 0.19], [-0.43, -0.18, 2.57]]}, {"site": "Fe2", "mean": 2.54, "tensor": [[2.34, 0, 0.26], [-0.07, 2.69, -0.06], [-0.15, -0.4, 2.6]]}, {"site": "P1", "mean": 3.61, "tensor": [[3.6, -0.07, -0.28], [0.1, 3.69, -0.44], [0.68, 0, 3.55]]}, {"site": "P2", "mean": 3.74, "tensor": [[3.7, -0.29, 0.29], [0.01, 3.88, 0.53], [0.06, -0.45, 3.64]]}, {"site": "P3", "mean": 3.69, "tensor": [[3.63, 0.07, -0.33], [0.02, 3.69, -0.33], [0, 0.64, 3.76]]}, {"site": "P4", "mean": 3.68, "tensor": [[3.97, -0.24, 0.36], [0.23, 3.52, -0.3], [-0.29, 0.76, 3.55]]}, {"site": "P5", "mean": 3.8, "tensor": [[3.86, 0.48, 0.09], [-0.6, 3.7, 0.23], [-0.1, 0.07, 3.85]]}, {"site": "P6", "mean": 3.61, "tensor": [[3.61, -0.62, 0], [0.53, 3.43, -0.11], [0.03, -0.3, 3.78]]}, {"site": "P7", "mean": 3.77, "tensor": [[3.62, -0.14, -0.47], [0.02, 4.03, -0.27], [0.73, 0.2, 3.67]]}, {"site": "P8", "mean": 3.6, "tensor": [[3.58, 0.54, -0.24], [-0.52, 3.63, 0.29], [0.04, 0.07, 3.6]]}, {"site": "O1", "mean": -1.35, "tensor": [[-2.04, -0.04, 0.3], [-0.06, -0.98, -0.03], [0.29, 0.08, -1.02]]}, {"site": "O2", "mean": -1.43, "tensor": [[-1.69, -0.31, -0.56], [-0.28, -1.1, -0.16], [-0.5, -0.23, -1.5]]}, {"site": "O3", "mean": -1.5, "tensor": [[-1.6, 0.22, 0.61], [0.07, -1.08, -0.22], [0.39, -0.38, -1.83]]}, {"site": "O4", "mean": -1.72, "tensor": [[-0.98, 0.38, 0.2], [0.38, -2.62, -0.9], [0.2, -0.85, -1.56]]}, {"site": "O5", "mean": -1.69, "tensor": [[-2.7, 0.24, -0.79], [0.21, -0.87, 0.12], [-0.82, 0.01, -1.5]]}, {"site": "O6", "mean": -1.77, "tensor": [[-0.94, -0.15, 0.06], [-0.35, -2.76, 1.04], [0.1, 1.14, -1.61]]}, {"site": "O7", "mean": -1.79, "tensor": [[-2.33, -0.56, 1.28], [-0.24, -1.05, 0.29], [1.16, 0.37, -1.98]]}, {"site": "O8", "mean": -1.41, "tensor": [[-1.08, -0.27, -0.18], [-0.29, -1.69, -0.5], [-0.23, -0.47, -1.45]]}, {"site": "O9", "mean": -1.35, "tensor": [[-1.03, 0.06, -0.06], [0.22, -1.97, 0.26], [-0.05, 0.3, -1.06]]}, {"site": "O10", "mean": -1.52, "tensor": [[-1.1, 0.08, -0.3], [0.22, -1.61, 0.66], [-0.38, 0.41, -1.85]]}, {"site": "O11", "mean": -1.3, "tensor": [[-0.98, -0.03, 0], [-0.15, -1.74, 0.46], [0.11, 0.24, -1.17]]}, {"site": "O12", "mean": -1.77, "tensor": [[-2.59, 0.28, -0.93], [0.15, -0.98, 0.09], [-1.34, 0.17, -1.75]]}, {"site": "O13", "mean": -1.8, "tensor": [[-0.97, 0.1, 0.08], [0.22, -2.58, -0.98], [0.25, -1.41, -1.85]]}, {"site": "O14", "mean": -1.4, "tensor": [[-1.11, -0.16, -0.24], [-0.28, -1.46, -0.57], [-0.16, -0.49, -1.63]]}, {"site": "O15", "mean": -1.52, "tensor": [[-1.22, 0.14, -0.26], [0.45, -1.74, 0.62], [-0.37, 0.62, -1.59]]}, {"site": "O16", "mean": -1.72, "tensor": [[-2.46, -0.4, 0.99], [-0.21, -1.11, 0.23], [1.02, 0.28, -1.58]]}, {"site": "O17", "mean": -1.51, "tensor": [[-1.68, 0.35, 0.61], [0.09, -1.13, -0.3], [0.53, -0.31, -1.72]]}, {"site": "O18", "mean": -1.42, "tensor": [[-1.62, -0.24, -0.56], [-0.19, -1.05, -0.23], [-0.56, -0.13, -1.59]]}, {"site": "O19", "mean": -1.74, "tensor": [[-2.56, 0.55, -1.02], [0.51, -1.15, 0.24], [-0.98, 0.27, -1.52]]}, {"site": "O20", "mean": -1.77, "tensor": [[-1.06, 0.3, 0.28], [0.35, -2.76, -1.06], [0.15, -1.07, -1.48]]}, {"site": "O21", "mean": -1.76, "tensor": [[-1.1, -0.26, 0.34], [-0.55, -2.11, 1.29], [0.38, 1.09, -2.08]]}, {"site": "O22", "mean": -1.35, "tensor": [[-1.78, 0.04, 0.42], [0.05, -1.03, -0.07], [0.25, -0.08, -1.23]]}], "infrared_active_frequencies_cm-1": [55, 73, 80, 88, 99, 106, 109, 116, 118, 135, 137, 149, 154, 158, 174, 177, 185, 193, 208, 211, 221, 227, 233, 242, 253, 258, 263, 270, 280, 287, 300, 304, 315, 324, 326, 336, 349, 354, 370, 371, 380, 404, 412, 413, 420, 436, 446, 452, 467, 469, 481, 486, 488, 493, 499, 525, 534, 540, 558, 563, 575, 614, 623, 685, 695, 720, 722, 739, 751, 777, 784, 941, 955, 988, 998, 1020, 1061, 1083, 1107, 1120, 1125, 1144, 1161, 1164, 1170, 1291, 1304, 1308, 1314, 1320, 1327, 1352, 1367], "permittivity_that_each_adds": [0.02, 0.01, 0.01, 0.03, 0.0, 0.01, 0.04, 0.01, 0.01, 0.01, 0.03, 0.03, 0.07, 0.02, 0.06, 0.04, 0.07, 0.03, 0.14, 0.02, 0.01, 0.11, 0.02, 0.05, 0.02, 0.1, 0.02, 0.04, 0.01, 0.01, 0.04, 0.01, 0.02, 0.01, 0.0, 0.02, 0.02, 0.02, 0.02, 0.01, 0.02, 0.01, 0.1, 0.09, 0.04, 0.01, 0.02, 0.09, 0.06, 0.1, 0.1, 0.02, 0.06, 0.03, 0.01, 0.02, 0.01, 0.04, 0.01, 0.04, 0.01, 0.01, 0.01, 0.02, 0.01, 0.01, 0.0, 0.01, 0.04, 0.0, 0.01, 0.11, 0.09, 0.01, 0.03, 0.01, 0.1, 0.02, 0.01, 0.01, 0.01, 0.01, 0.02, 0.0, 0.0, 0.03, 0.0, 0.02, 0.05, 0.02, 0.0, 0.0, 0.0], "other_optical_frequencies_cm-1": [34, 58, 62, 69, 74, 79, 84, 87, 98, 100, 105, 127, 132, 139, 146, 153, 162, 173, 180, 185, 189, 211, 213, 221, 225, 229, 236, 240, 257, 264, 280, 290, 295, 303, 304, 308, 316, 328, 344, 346, 359, 370, 380, 382, 393, 410, 410, 420, 439, 450, 456, 459, 467, 473, 478, 482, 494, 514, 522, 533, 545, 558, 563, 582, 609, 634, 692, 698, 715, 738, 745, 758, 764, 788, 936, 954, 963, 1017, 1038, 1049, 1076, 1109, 1116, 1125, 1144, 1162, 1167, 1173, 1290, 1300, 1303, 1309, 1319, 1322, 1337, 1378], "highest_polar_longitudinal_frequency_cm-1": 1375}, "ground_state": {"method": "r²SCAN+U", "program": "dft", "energy_above_hull_meV_per_atom": 0, "magnetic_order": "ferrimagnetic", "kind_of_order_is_decided_in_this_method": false}, "notes_on_the_results": {"notes": ["Of the 2.78 that the ions add to the mean permittivity, 0.14 comes from the vibration at 208 cm⁻¹ (kinetic energy 57% O, 32% Fe and 11% P). The polar vibrations' mean frequency, weighted by what each adds and taken over inverse squares, is 282 cm⁻¹. That leaves out those under 109 cm⁻¹, which together add only 0.08.", "The lowest optical vibration's kinetic energy is 76% O and 17% P, and the highest one's 57% O and 43% P.", "The structure's symmetry forbids piezoelectricity.", "For comparison, the crystal was relaxed again and calculated wholly in PBEsol, with a U of 3.5 eV on Fe. Its volume there is 1.6% larger. Its gap on the k-mesh is then 3.12 eV. That gives a mean electronic permittivity of 2.70 and a static one of 5.72, with the lowest vibration at 35 cm⁻¹. That relaxation, and any run in PBEsol with phonons or Berry phases, count in this record's times, but not in its values.", "The remaining notes are on the crystal's structure and ground state.", "The magnetic order is undecided, since the lowest states are too close to rank with confidence. Its opposed Fe moments are equal, as in an antiferromagnet, and it counts as ferrimagnetic only because no symmetry relates their sites."]}, "run_times": {"this_property": ["r²SCAN+U finite-difference Γ-point phonons with their ground state (64 atoms, 18 k-points, spin-polarised): 3.1 h on 16 vCPUs (Intel Xeon).", "r²SCAN+U single point with Berry-phase polarisation, 161 runs (64 atoms, 3×3×3 k-mesh, spin-polarised): 4.3 to 18 min each on 16 vCPUs, summing to 31 h.", "r²SCAN+U single point with Berry-phase polarisation, 32 runs (64 atoms, 3×3×3 k-mesh, spin-polarised): 43 to 55 s each on one H100 GPU, summing to 25 min.", "HSE06 single point (64 atoms, 8 k-points, spin-polarised): 65 min on 16 vCPUs (AMD EPYC).", "HSE06 DFPT permittivity and Born charges with their ground state (64 atoms, 8 k-points, spin-polarised): 3.7 h on 32 vCPUs (AMD EPYC).", "PBEsol+U single point (64 atoms, 18 k-points, spin-polarised): 46 s on 16 vCPUs (Intel Xeon 6975P-C).", "PBEsol+U single point, 2 runs (64 atoms, spin-polarised): 2.9 min (48 k-points) and 3.3 min (18 k-points) on 4 vCPUs.", "PBEsol+U search for the lowest filling of the orbitals (64 atoms, 8 k-points, spin-polarised, light settings): 2.3 min on 16 vCPUs (AMD EPYC).", "PBEsol+U relaxation (64 atoms, 18 k-points, spin-polarised, 9 steps): 2.0 min on 16 vCPUs (AMD EPYC).", "PBEsol+U single point with band energies (64 atoms, 48 k-points, bands at 78 k-points, spin-polarised): 7 s on one H100 GPU.", "PBEsol+U single point with band energies (64 atoms, 48 k-points, bands at 15 k-points, spin-polarised): 74 s on 16 vCPUs (AMD EPYC).", "PBEsol+U DFPT Γ-point phonons, permittivity and Born charges with their ground state, with its SCF unconverged (64 atoms, 18 k-points, spin-polarised): 42 min on 16 vCPUs (AMD EPYC).", "PBEsol+U DFPT Γ-point phonons, permittivity and Born charges with their ground state (64 atoms, 18 k-points, spin-polarised): 83 min on one H100 GPU.", "Together these used 690 vCPU-hours and 1.8 h of an H100."]}}